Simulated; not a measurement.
{"formula": "Mg3Au4Zn2", "space_group": "C2/m", "property": "orbital make-up of the electronic states", "method": {"name": "r²SCAN, with Löwdin's projections of the states", "program": "our DFT code", "known_error": "In our tests on 61 crystals, our DFT code and VASP agreed within 0.05 eV on a centre and 1 point on a share nine times in ten, but another choice of orbitals often changes a share by 10 to 60% of itself, and typically moves a centre by 0.1 eV, or by 0.3 for an early metal's d and 0.7 for a metal's p."}, "notes": ["Our DFT code projects the states on free atoms' orbitals, made orthogonal by Löwdin's method, and our own script averages over energy, so counts and shares are approximate.", "A shell's centre is the mean energy of the middle 80% of its filled states, over all its element's atoms, and its marks are the means around their 10% and 90% points. Its count includes its share of the bonds, so a formally empty shell has one too.", "In our tests against measurement (in arXiv:1505.05245 and arXiv:2007.11150), r²SCAN put the d states of Zn and Cd 1.6 to 3.2 eV too high.", "Energies are from the Fermi level, and states are counted down to −12 eV, or −17 for Zn 3d. A shell may have gaps between its marks, so its centre is a mean and needn't be a level. Weight in a distant band can pull a mark far out, and the centre too.", "Densities of states are of both spins, and are converged to about 5%, except beside narrow peaks and in dips. Those at the Fermi level are averaged over about 0.1 eV, so beside a steep edge they take in its tail.", "These states are calculated without spin–orbit coupling, which would split Au 5d."], "caution": "Some of these results are doubtful; see the notes after them.", "structure": {"cell": {"a": 8.895, "b": 4.026, "c": 8.68, "beta": 102.74}, "sites": [["Mg", "2a", 0, 0, 0], ["Mg", "4i", 0.3405, 0, 0.4283], ["Au", "4i", 0.0283, 0, 0.3387], ["Au", "4i", 0.3332, 0, 0.1111], ["Zn", "4i", 0.3344, 0, 0.7885]], "relaxed_in": "r²SCAN", "starting_structure": "a calculated one from the Alexandria database"}, "values": {"filled_shells": {"Au 5d": {"electrons_per_atom": 9.8, "centre_eV": -5.16, "lower_mark_eV": -6.5, "upper_mark_eV": -3.9}, "Zn 3d": {"electrons_per_atom": 10.0, "centre_eV": -7.81, "lower_mark_eV": -8.0, "upper_mark_eV": -7.0}}, "states_at_the_fermi_level_per_eV_per_atom": 0.26, "mean_states_per_eV_per_atom_in_ranges_from_the_fermi_level": {"−1.5 to 0 eV": 0.26, "−0.3 to 0 eV": 0.27, "0 to 0.3 eV": 0.26, "0 to 1.5 eV": 0.27}, "shares_at_the_fermi_level_percent": {"Au 5d": 9, "the rest": 91}, "states_at_the_fermi_level_per_eV_per_atom_of_its_element": {"Au 5d": 0.053, "Zn 3d": 0.004}}, "ground_state": {"method": "r²SCAN", "program": "our DFT code", "energy_above_hull_meV_per_atom": 68, "magnetic_order": "none"}, "notes_on_the_results": {"notes": ["Within 1.5 eV of the Fermi level the density of states, per eV and atom and averaged over about 0.1 eV, is highest (0.30) at −0.65 eV. Within 1.5 eV of the Fermi level it is lowest (0.23) at +0.40 eV.", "The rest of the states lies in shells that aren't named, such as most elements' outer s, or in no orbital, as between the atoms. At the Fermi level it is so large that the named shells are a poor description. Most metals' empty p shells aren't projected on, so their neighbours' counts and shares take in part of that weight."]}, "run_times": {"this_property": ["Our DFT code, r²SCAN single point with density of states (9 atoms, 500 k-points, 2,592-point k-mesh for the density of states): 33 s on 16 vCPUs (AMD EPYC)."]}}